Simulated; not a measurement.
{"material": "amorphous NdScO₃ on 4H-SiC", "family": "amorphous insulators on GaN and silicon carbide", "design": {"channel": "4H-SiC", "host": "Sc", "guest": "Nd", "share": 0.5, "nitrogen": 0}, "what": "one periodic stack of amorphous NdScO₃ and 4H-SiC(0001), with two interfaces", "formula": "Nd19Sc19C120H24O69Si120", "method": "Quenched from the melt with the learned potential PET-MAD, and partly relaxed in r²SCAN (our DFT code) with the channel's inner planes held. The barriers use this stack's line-up, HSE06 edges for the channel, and dielectric-dependent PBE0 edges for the vibrating glass. The channel is two mirrored halves, whose backs are capped with hydrogen and face each other across a gap.", "check_against_measurements": {"summary": "Barriers for holes were compared with 18 photoemission values from three groups, mostly of simple oxides on GaN. A change of insulator within one group's values was 0.63 eV off, against 1.03 eV for predicting no change, but among the metal oxides alone it was hardly better than predicting no change. Barriers for electrons failed the same check (1.6 eV off, no better than no change), and oxynitrides, the interface's own dipole and the other properties are unchecked.", "properties": {"barrier for holes": {"bar": "missed, with an error in a change of 0.63 eV, where 0.5 was allowed and predicting no change gives 1.03", "least_change_taken_as_resolved": "0.65 eV"}}, "failed": {"barrier for electrons": "an error in a change of 1.63 eV, against a bar of 0.50 and 1.60 for predicting no change"}}, "known_limit": "Against 12 measured cases on GaN and SiC, ten of this method's conduction edges were within about 0.8 eV, as often high as low. MgO's was about 3 eV too low, and that of an oxide of Al and Ti 1.5 eV too high. So a change in the barrier for electrons between insulators was no better than predicting none. Where our DFT code holds a lanthanide's 4f shell in the core, it uses pslibrary's PAW files with an added f projector. That projector was set by agreement with VASP, so a repeat in VASP isn't wholly independent.", "caveats": ["The learned potential treated Nd as La. DFT has Nd with its 4f shell in the core, so the edges leave out any 4f levels.", "By our own rule, a cell is partly crystallised if its cations' strongest Bragg peak is over half a perfect crystal's. Glassy ones have 0.15 to 0.4 of it, and some lie between.", "The hybrid's gaps of these glasses can miss those of real films by about 2 eV either way. Silica's is 9.9 eV against a measured 8.9 (Afanas'ev and Stesmans, 2000), and MgO's barriers on GaN are 2.3 eV for holes and 0.1 for electrons, against a measured 1.2 and 2.8 (Supardan and colleagues, 2019)."], "quench_ps": 13.8, "partly_crystallised": false, "strongest_bragg_peak_of_the_cations": 0.261, "barriers_ev": {"electrons": 0.089, "holes": 2.135}, "r2scan_gap_at_one_k_point_ev": 2.402, "largest_force_left_ev_angstrom": 0.092, "structure_from_learned_potential": {"lattice_angstrom": [[9.228, 5.328, 0.0], [-9.228, 5.328, 0.0], [0.0, 0.0, 46.221]], "sites_fractional": [["Si", 0.0023, 0.501, 0.5927], ["Si", 0.1666, 0.831, 0.5919], ["Si", 0.997, 0.9996, 0.5931], ["Si", 0.1666, 0.3347, 0.5939], ["Si", 0.3342, 0.6671, 0.5923], ["Si", 0.3254, 0.1594, 0.5928], ["Si", 0.4984, 0.4964, 0.5946], ["Si", 0.6672, 0.8342, 0.593], ["Si", 0.502, 0.0045, 0.593], ["Si", 0.6745, 0.337, 0.5926], ["Si", 0.8348, 0.6668, 0.594], ["Si", 0.835, 0.1674, 0.5933], ["C", 0.1676, 0.6653, 0.5787], ["C", 0.3329, 0.9984, 0.5789], ["C", 0.1635, 0.167, 0.5796], ["C", 0.3344, 0.4994, 0.5799], ["C", 0.5011, 0.835, 0.5797], ["C", 0.4995, 0.3299, 0.5809], ["C", 0.6659, 0.6652, 0.5807], ["C", 0.8321, 0.9999, 0.5793], ["C", 0.6699, 0.1688, 0.5794], ["C", 0.8374, 0.5035, 0.579], ["C", 0.9996, 0.8339, 0.5797], ["C", 0.0004, 0.3339, 0.5797], ["Si", 0.1666, 0.6662, 0.5381], ["Si", 0.3333, 0.9998, 0.5383], ["Si", 0.1659, 0.1669, 0.5386], ["Si", 0.3336, 0.4997, 0.5387], ["Si", 0.5002, 0.8338, 0.5386], ["Si", 0.4997, 0.3326, 0.5391], ["Si", 0.6664, 0.6661, 0.539], ["Si", 0.8329, 1.0, 0.5384], ["Si", 0.6672, 0.167, 0.5385], ["Si", 0.8343, 0.5009, 0.5383], ["Si", 0.9995, 0.8334, 0.5386], ["Si", 0.0, 0.3334, 0.5386], ["C", 0.1667, 0.5, 0.5249], ["C", 0.3333, 0.8333, 0.5249], ["C", 0.1667, 1.0, 0.5249], ["C", 0.3333, 0.3333, 0.5249], ["C", 0.5, 0.6667, 0.5249], ["C", 0.5, 0.1667, 0.5249], ["C", 0.6667, 0.5, 0.5249], ["C", 0.8333, 0.8333, 0.5249], ["C", 0.6667, 1.0, 0.5249], ["C", 0.8333, 0.3333, 0.5249], ["C", 0.0, 0.6667, 0.5249], ["C", 0.0, 0.1667, 0.5249], ["Si", 0.1667, 0.5, 0.4839], ["Si", 0.3333, 0.8333, 0.4839], ["Si", 0.1667, 1.0, 0.4839], ["Si", 0.3333, 0.3333, 0.4839], ["Si", 0.5, 0.6667, 0.4839], ["Si", 0.5, 0.1667, 0.4839], ["Si", 0.6667, 0.5, 0.4839], ["Si", 0.8333, 0.8333, 0.4839], ["Si", 0.6667, 1.0, 0.4839], ["Si", 0.8333, 0.3333, 0.4839], ["Si", 0.0, 0.6667, 0.4839], ["Si", 0.0, 0.1667, 0.4839], ["C", 0.1667, 0.6667, 0.4703], ["C", 0.3333, 0.0, 0.4703], ["C", 0.1667, 0.1667, 0.4703], ["C", 0.3333, 0.5, 0.4703], ["C", 0.5, 0.8333, 0.4703], ["C", 0.5, 0.3333, 0.4703], ["C", 0.6667, 0.6667, 0.4703], ["C", 0.8333, 0.0, 0.4703], ["C", 0.6667, 0.1667, 0.4703], ["C", 0.8333, 0.5, 0.4703], ["C", 0.0, 0.8333, 0.4703], ["C", 0.0, 0.3333, 0.4703], ["Si", 0.1667, 0.6667, 0.4295], ["Si", 0.3333, 0.0, 0.4295], ["Si", 0.1667, 0.1667, 0.4295], ["Si", 0.3333, 0.5, 0.4295], ["Si", 0.5, 0.8333, 0.4295], ["Si", 0.5, 0.3333, 0.4295], ["Si", 0.6667, 0.6667, 0.4295], ["Si", 0.8333, 0.0, 0.4295], ["Si", 0.6667, 0.1667, 0.4295], ["Si", 0.8333, 0.5, 0.4295], ["Si", 0.0, 0.8333, 0.4295], ["Si", 0.0, 0.3333, 0.4295], ["C", 1.0, 0.5, 0.416], ["C", 0.1667, 0.8333, 0.416], ["C", 0.0, 0.0, 0.416], ["C", 0.1667, 0.3333, 0.416], ["C", 0.3333, 0.6667, 0.416], ["C", 0.3333, 0.1667, 0.416], ["C", 0.5, 0.5, 0.416], ["C", 0.6667, 0.8333, 0.416], ["C", 0.5, 1.0, 0.416], ["C", 0.6667, 0.3333, 0.416], ["C", 0.8333, 0.6667, 0.416], ["C", 0.8333, 0.1667, 0.416], ["Si", 1.0, 0.5, 0.375], ["Si", 0.1667, 0.8333, 0.375], ["Si", 0.0, 0.0, 0.375], ["Si", 0.1667, 0.3333, 0.375], ["Si", 0.3333, 0.6667, 0.375], ["Si", 0.3333, 0.1667, 0.375], ["Si", 0.5, 0.5, 0.375], ["Si", 0.6667, 0.8333, 0.375], ["Si", 0.5, 1.0, 0.375], ["Si", 0.6667, 0.3333, 0.375], ["Si", 0.8333, 0.6667, 0.375], ["Si", 0.8333, 0.1667, 0.375], ["C", 0.1667, 0.6667, 0.3614], ["C", 0.3333, 0.0, 0.3614], ["C", 0.1667, 0.1667, 0.3614], ["C", 0.3333, 0.5, 0.3614], ["C", 0.5, 0.8333, 0.3614], ["C", 0.5, 0.3333, 0.3614], ["C", 0.6667, 0.6667, 0.3614], ["C", 0.8333, 0.0, 0.3614], ["C", 0.6667, 0.1667, 0.3614], ["C", 0.8333, 0.5, 0.3614], ["C", 0.0, 0.8333, 0.3614], ["C", 0.0, 0.3333, 0.3614], ["H", 0.1667, 0.6667, 0.3382], ["H", 0.3333, 0.0, 0.3382], ["H", 0.1667, 0.1667, 0.3382], ["H", 0.3333, 0.5, 0.3382], ["H", 0.5, 0.8333, 0.3382], ["H", 0.5, 0.3333, 0.3382], ["H", 0.6667, 0.6667, 0.3382], ["H", 0.8333, 0.0, 0.3382], ["H", 0.6667, 0.1667, 0.3382], ["H", 0.8333, 0.5, 0.3382], ["H", 0.0, 0.8333, 0.3382], ["H", 0.0, 0.3333, 0.3382], ["Si", 0.9991, 0.5016, 0.9984], ["Si", 0.1678, 0.8371, 0.0], ["Si", 0.0005, 0.0027, 0.9998], ["Si", 0.1644, 0.3359, 0.999], ["Si", 0.3363, 0.6687, 0.0002], ["Si", 0.3331, 0.1705, 0.9995], ["Si", 0.5027, 0.5046, 0.9995], ["Si", 0.6731, 0.8391, 0.0029], ["Si", 0.4992, 0.9998, 0.9991], ["Si", 0.6645, 0.3313, 0.9995], ["Si", 0.8352, 0.6693, 0.001], ["Si", 0.835, 0.1693, 0.9996], ["C", 0.1674, 0.6684, 0.0124], ["C", 0.3343, 0.0036, 0.0132], ["C", 0.1669, 0.1699, 0.0127], ["C", 0.3339, 0.5009, 0.0129], ["C", 0.5013, 0.8351, 0.0138], ["C", 0.5004, 0.3363, 0.013], ["C", 0.6682, 0.6684, 0.0142], ["C", 0.8379, 0.006, 0.0145], ["C", 0.6666, 0.1661, 0.0129], ["C", 0.8324, 0.4999, 0.0129], ["C", 0.0014, 0.8365, 0.0138], ["C", 0.9999, 0.3365, 0.0132], ["Si", 0.1667, 0.6667, 0.0541], ["Si", 0.3336, 0.0009, 0.0542], ["Si", 0.1667, 0.1673, 0.0541], ["Si", 0.3331, 0.4998, 0.0542], ["Si", 0.4998, 0.8339, 0.0547], ["Si", 0.5, 0.3339, 0.0542], ["Si", 0.6666, 0.6663, 0.0549], ["Si", 0.8347, 0.0016, 0.055], ["Si", 0.6666, 0.1664, 0.0541], ["Si", 0.8332, 0.4996, 0.0542], ["Si", 0.0004, 0.8341, 0.0546], ["Si", 0.9999, 0.3339, 0.0542], ["C", 0.1667, 0.5, 0.068], ["C", 0.3333, 0.8333, 0.068], ["C", 0.1667, 1.0, 0.068], ["C", 0.3333, 0.3333, 0.068], ["C", 0.5, 0.6667, 0.068], ["C", 0.5, 0.1667, 0.068], ["C", 0.6667, 0.5, 0.068], ["C", 0.8333, 0.8333, 0.068], ["C", 0.6667, 1.0, 0.068], ["C", 0.8333, 0.3333, 0.068], ["C", 0.0, 0.6667, 0.068], ["C", 0.0, 0.1667, 0.068], ["Si", 0.1667, 0.5, 0.1089], ["Si", 0.3333, 0.8333, 0.1089], ["Si", 0.1667, 1.0, 0.1089], ["Si", 0.3333, 0.3333, 0.1089], ["Si", 0.5, 0.6667, 0.1089], ["Si", 0.5, 0.1667, 0.1089], ["Si", 0.6667, 0.5, 0.1089], ["Si", 0.8333, 0.8333, 0.1089], ["Si", 0.6667, 1.0, 0.1089], ["Si", 0.8333, 0.3333, 0.1089], ["Si", 0.0, 0.6667, 0.1089], ["Si", 0.0, 0.1667, 0.1089], ["C", 0.1667, 0.6667, 0.1226], ["C", 0.3333, 0.0, 0.1226], ["C", 0.1667, 0.1667, 0.1226], ["C", 0.3333, 0.5, 0.1226], ["C", 0.5, 0.8333, 0.1226], ["C", 0.5, 0.3333, 0.1226], ["C", 0.6667, 0.6667, 0.1226], ["C", 0.8333, 0.0, 0.1226], ["C", 0.6667, 0.1667, 0.1226], ["C", 0.8333, 0.5, 0.1226], ["C", 0.0, 0.8333, 0.1226], ["C", 0.0, 0.3333, 0.1226], ["Si", 0.1667, 0.6667, 0.1634], ["Si", 0.3333, 0.0, 0.1634], ["Si", 0.1667, 0.1667, 0.1634], ["Si", 0.3333, 0.5, 0.1634], ["Si", 0.5, 0.8333, 0.1634], ["Si", 0.5, 0.3333, 0.1634], ["Si", 0.6667, 0.6667, 0.1634], ["Si", 0.8333, 0.0, 0.1634], ["Si", 0.6667, 0.1667, 0.1634], ["Si", 0.8333, 0.5, 0.1634], ["Si", 0.0, 0.8333, 0.1634], ["Si", 0.0, 0.3333, 0.1634], ["C", 1.0, 0.5, 0.1769], ["C", 0.1667, 0.8333, 0.1769], ["C", 0.0, 0.0, 0.1769], ["C", 0.1667, 0.3333, 0.1769], ["C", 0.3333, 0.6667, 0.1769], ["C", 0.3333, 0.1667, 0.1769], ["C", 0.5, 0.5, 0.1769], ["C", 0.6667, 0.8333, 0.1769], ["C", 0.5, 1.0, 0.1769], ["C", 0.6667, 0.3333, 0.1769], ["C", 0.8333, 0.6667, 0.1769], ["C", 0.8333, 0.1667, 0.1769], ["Si", 1.0, 0.5, 0.2179], ["Si", 0.1667, 0.8333, 0.2179], ["Si", 0.0, 0.0, 0.2179], ["Si", 0.1667, 0.3333, 0.2179], ["Si", 0.3333, 0.6667, 0.2179], ["Si", 0.3333, 0.1667, 0.2179], ["Si", 0.5, 0.5, 0.2179], ["Si", 0.6667, 0.8333, 0.2179], ["Si", 0.5, 1.0, 0.2179], ["Si", 0.6667, 0.3333, 0.2179], ["Si", 0.8333, 0.6667, 0.2179], ["Si", 0.8333, 0.1667, 0.2179], ["C", 0.1667, 0.6667, 0.2315], ["C", 0.3333, 0.0, 0.2315], ["C", 0.1667, 0.1667, 0.2315], ["C", 0.3333, 0.5, 0.2315], ["C", 0.5, 0.8333, 0.2315], ["C", 0.5, 0.3333, 0.2315], ["C", 0.6667, 0.6667, 0.2315], ["C", 0.8333, 0.0, 0.2315], ["C", 0.6667, 0.1667, 0.2315], ["C", 0.8333, 0.5, 0.2315], ["C", 0.0, 0.8333, 0.2315], ["C", 0.0, 0.3333, 0.2315], ["H", 0.1667, 0.6667, 0.2547], ["H", 0.3333, 0.0, 0.2547], ["H", 0.1667, 0.1667, 0.2547], ["H", 0.3333, 0.5, 0.2547], ["H", 0.5, 0.8333, 0.2547], ["H", 0.5, 0.3333, 0.2547], ["H", 0.6667, 0.6667, 0.2547], ["H", 0.8333, 0.0, 0.2547], ["H", 0.6667, 0.1667, 0.2547], ["H", 0.8333, 0.5, 0.2547], ["H", 0.0, 0.8333, 0.2547], ["H", 0.0, 0.3333, 0.2547], ["O", 0.9941, 0.4965, 0.9629], ["Sc", 0.9992, 0.3287, 0.6582], ["O", 0.1708, 0.4973, 0.9067], ["O", 0.8743, 0.8693, 0.6864], ["O", 0.1673, 0.5038, 0.6792], ["O", 0.2974, 0.0936, 0.7771], ["O", 0.3518, 0.6747, 0.9643], ["Sc", 0.2198, 0.6857, 0.8211], ["Nd", 0.5394, 0.3915, 0.8586], ["O", 0.2999, 0.1353, 0.6277], ["Sc", 0.3366, 0.5607, 0.8711], ["Sc", 0.468, 0.9519, 0.711], ["Nd", 0.661, 0.8732, 0.8145], ["O", 0.9939, 0.997, 0.964], ["O", 0.6245, 0.3945, 0.8137], ["O", 0.8477, 0.8402, 0.9147], ["O", 0.4773, 0.1476, 0.704], ["O", 0.3403, 0.8593, 0.6746], ["O", 0.041, 0.1653, 0.8106], ["O", 0.0079, 0.5035, 0.6291], ["O", 0.9576, 0.1665, 0.9097], ["Nd", 0.0525, 0.1614, 0.8624], ["O", 0.9285, 0.3222, 0.7473], ["Sc", 0.1814, 0.6794, 0.6558], ["O", 0.3366, 0.1804, 0.9635], ["O", 0.8309, 0.3439, 0.9077], ["O", 0.8393, 0.7836, 0.8122], ["Sc", 0.9935, 0.8308, 0.9402], ["Nd", 0.6698, 0.6607, 0.6675], ["O", 0.3297, 0.7673, 0.7323], ["Nd", 0.8347, 0.0758, 0.7259], ["O", 0.7867, 0.957, 0.86], ["Sc", 0.8375, 0.009, 0.6561], ["O", 0.8445, 0.1689, 0.9638], ["O", 0.7239, 0.1193, 0.807], ["O", 0.5577, 0.3518, 0.7532], ["O", 0.4124, 0.8459, 0.8026], ["Nd", 0.7549, 0.4975, 0.9283], ["Sc", 0.9576, 0.8178, 0.7214], ["Nd", 0.5261, 0.1459, 0.7949], ["Nd", 0.0839, 0.5633, 0.7252], ["O", 0.1612, 0.8178, 0.6269], ["O", 0.67, 0.8423, 0.6293], ["O", 0.4882, 0.1269, 0.8514], ["O", 0.0227, 0.6848, 0.681], ["O", 0.6901, 0.8495, 0.9678], ["O", 0.5274, 0.6773, 0.8506], ["O", 0.8735, 0.3709, 0.6841], ["Sc", 0.3257, 0.4682, 0.6604], ["O", 0.3473, 0.3228, 0.6841], ["O", 0.1136, 0.9591, 0.8505], ["Nd", 0.0054, 0.5126, 0.8741], ["O", 0.65, 0.3174, 0.9641], ["O", 0.5229, 0.3175, 0.9107], ["O", 0.1564, 0.9719, 0.7139], ["Nd", 0.3256, 0.3556, 0.9278], ["Sc", 0.8296, 0.9994, 0.9367], ["Nd", 0.3276, 0.2075, 0.7294], ["Sc", 0.9908, 0.34, 0.9364], ["O", 0.6291, 0.8979, 0.913], ["O", 0.8331, 0.6602, 0.6295], ["O", 0.166, 0.3443, 0.6295], ["O", 0.4876, 0.9952, 0.9637], ["Sc", 0.3016, 0.9672, 0.8674], ["O", 0.848, 0.1686, 0.629], ["O", 0.0179, 0.6511, 0.8305], ["Sc", 0.5004, 0.8505, 0.6528], ["O", 0.471, 0.6639, 0.6756], ["O", 0.1627, 0.8402, 0.9645], ["O", 0.4906, 0.486, 0.6304], ["O", 0.3345, 0.6717, 0.628], ["O", 0.1809, 0.5033, 0.8405], ["Sc", 0.8516, 0.5094, 0.6571], ["O", 0.9142, 0.9308, 0.7511], ["O", 0.9092, 0.2778, 0.8536], ["O", 0.8422, 0.6752, 0.9654], ["Nd", 0.4969, 0.2458, 0.6573], ["O", 0.7556, 0.6127, 0.8727], ["Sc", 0.6784, 0.7697, 0.8845], ["Nd", 0.7086, 0.121, 0.8772], ["O", 0.9709, 0.1628, 0.6829], ["O", 0.6219, 0.0671, 0.7419], ["Nd", 0.6951, 0.5749, 0.7783], ["O", 0.9832, 0.9939, 0.6286], ["Nd", 0.9626, 0.3222, 0.8007], ["Sc", 0.5321, 0.7131, 0.9432], ["O", 0.6794, 0.4606, 0.6831], ["O", 0.8926, 0.6199, 0.7415], ["Nd", 0.7149, 0.3275, 0.7233], ["O", 0.6983, 0.352, 0.6278], ["O", 0.304, 0.3509, 0.8734], ["O", 0.3368, 0.9974, 0.9093], ["O", 0.0193, 0.6941, 0.9118], ["Nd", 0.127, 0.9531, 0.6623], ["Sc", 0.387, 0.717, 0.7685], ["Nd", 0.2508, 0.7545, 0.9268], ["O", 0.2776, 0.766, 0.867], ["Nd", 0.0682, 0.9847, 0.7919], ["O", 0.5093, 0.0148, 0.628], ["Sc", 0.9247, 0.7548, 0.8472], ["Sc", 0.4725, 0.1454, 0.9399], ["O", 0.489, 0.5977, 0.9068], ["O", 0.1576, 0.3393, 0.9633], ["O", 0.6515, 0.9702, 0.6849], ["O", 0.1838, 0.5799, 0.7808], ["O", 0.5093, 0.5211, 0.9635], ["O", 0.5606, 0.694, 0.7764]]}, "structure_after_r2scan": {"lattice_angstrom": [[9.228, 5.328, 0.0], [-9.228, 5.328, 0.0], [0.0, 0.0, 46.221]], "sites_fractional": [["Si", 0.0011, 0.4994, 0.5931], ["Si", 0.1658, 0.8296, 0.5924], ["Si", 0.9969, 0.9981, 0.5932], ["Si", 0.1663, 0.3336, 0.5943], ["Si", 0.3333, 0.666, 0.5926], ["Si", 0.3252, 0.1578, 0.5935], ["Si", 0.4973, 0.494, 0.595], ["Si", 0.6666, 0.8321, 0.5929], ["Si", 0.5016, 0.0031, 0.5935], ["Si", 0.6728, 0.335, 0.5932], ["Si", 0.8339, 0.6651, 0.594], ["Si", 0.8342, 0.1659, 0.5934], ["C", 0.1665, 0.6641, 0.5791], ["C", 0.3322, 0.9971, 0.5793], ["C", 0.1638, 0.166, 0.58], ["C", 0.334, 0.4985, 0.5803], ["C", 0.5006, 0.8337, 0.5799], ["C", 0.4985, 0.3284, 0.5812], ["C", 0.665, 0.6632, 0.5809], ["C", 0.8318, 0.9985, 0.5794], ["C", 0.669, 0.1675, 0.5796], ["C", 0.8361, 0.5015, 0.5793], ["C", 0.9992, 0.8325, 0.5798], ["C", 0.0002, 0.3327, 0.5799], ["Si", 0.1664, 0.6659, 0.5383], ["Si", 0.3332, 0.9995, 0.5386], ["Si", 0.166, 0.1666, 0.5389], ["Si", 0.3335, 0.4995, 0.539], ["Si", 0.5001, 0.8335, 0.5387], ["Si", 0.4995, 0.3322, 0.5393], ["Si", 0.666, 0.6657, 0.5391], ["Si", 0.8329, 0.9998, 0.5385], ["Si", 0.6672, 0.1668, 0.5387], ["Si", 0.8341, 0.5004, 0.5386], ["Si", 0.9996, 0.8331, 0.5387], ["Si", 1.0, 0.3332, 0.5388], ["C", 0.1667, 0.5, 0.5249], ["C", 0.3333, 0.8333, 0.5249], ["C", 0.1667, 1.0, 0.5249], ["C", 0.3333, 0.3333, 0.5249], ["C", 0.5, 0.6667, 0.5249], ["C", 0.5, 0.1667, 0.5249], ["C", 0.6667, 0.5, 0.5249], ["C", 0.8333, 0.8333, 0.5249], ["C", 0.6667, 1.0, 0.5249], ["C", 0.8333, 0.3333, 0.5249], ["C", 0.0, 0.6667, 0.5249], ["C", 0.0, 0.1667, 0.5249], ["Si", 0.1667, 0.5, 0.4839], ["Si", 0.3333, 0.8333, 0.4839], ["Si", 0.1667, 1.0, 0.4839], ["Si", 0.3333, 0.3333, 0.4839], ["Si", 0.5, 0.6667, 0.4839], ["Si", 0.5, 0.1667, 0.4839], ["Si", 0.6667, 0.5, 0.4839], ["Si", 0.8333, 0.8333, 0.4839], ["Si", 0.6667, 1.0, 0.4839], ["Si", 0.8333, 0.3333, 0.4839], ["Si", 0.0, 0.6667, 0.4839], ["Si", 0.0, 0.1667, 0.4839], ["C", 0.1667, 0.6667, 0.4703], ["C", 0.3333, 0.0, 0.4703], ["C", 0.1667, 0.1667, 0.4703], ["C", 0.3333, 0.5, 0.4703], ["C", 0.5, 0.8333, 0.4703], ["C", 0.5, 0.3333, 0.4703], ["C", 0.6667, 0.6667, 0.4703], ["C", 0.8333, 0.0, 0.4703], ["C", 0.6667, 0.1667, 0.4703], ["C", 0.8333, 0.5, 0.4703], ["C", 0.0, 0.8333, 0.4703], ["C", 0.0, 0.3333, 0.4703], ["Si", 0.1667, 0.6667, 0.4295], ["Si", 0.3333, 0.0, 0.4295], ["Si", 0.1667, 0.1667, 0.4295], ["Si", 0.3333, 0.5, 0.4295], ["Si", 0.5, 0.8333, 0.4295], ["Si", 0.5, 0.3333, 0.4295], ["Si", 0.6667, 0.6667, 0.4295], ["Si", 0.8333, 0.0, 0.4295], ["Si", 0.6667, 0.1667, 0.4295], ["Si", 0.8333, 0.5, 0.4295], ["Si", 0.0, 0.8333, 0.4295], ["Si", 0.0, 0.3333, 0.4295], ["C", 1.0, 0.5, 0.416], ["C", 0.1667, 0.8333, 0.416], ["C", 0.0, 0.0, 0.416], ["C", 0.1667, 0.3333, 0.416], ["C", 0.3333, 0.6667, 0.416], ["C", 0.3333, 0.1667, 0.416], ["C", 0.5, 0.5, 0.416], ["C", 0.6667, 0.8333, 0.416], ["C", 0.5, 1.0, 0.416], ["C", 0.6667, 0.3333, 0.416], ["C", 0.8333, 0.6667, 0.416], ["C", 0.8333, 0.1667, 0.416], ["Si", 1.0, 0.5, 0.375], ["Si", 0.1667, 0.8333, 0.375], ["Si", 0.0, 0.0, 0.375], ["Si", 0.1667, 0.3333, 0.375], ["Si", 0.3333, 0.6667, 0.375], ["Si", 0.3333, 0.1667, 0.375], ["Si", 0.5, 0.5, 0.375], ["Si", 0.6667, 0.8333, 0.375], ["Si", 0.5, 1.0, 0.375], ["Si", 0.6667, 0.3333, 0.375], ["Si", 0.8333, 0.6667, 0.375], ["Si", 0.8333, 0.1667, 0.375], ["C", 0.1667, 0.6667, 0.3614], ["C", 0.3333, 0.0, 0.3614], ["C", 0.1667, 0.1667, 0.3614], ["C", 0.3333, 0.5, 0.3614], ["C", 0.5, 0.8333, 0.3614], ["C", 0.5, 0.3333, 0.3614], ["C", 0.6667, 0.6667, 0.3614], ["C", 0.8333, 0.0, 0.3614], ["C", 0.6667, 0.1667, 0.3614], ["C", 0.8333, 0.5, 0.3614], ["C", 0.0, 0.8333, 0.3614], ["C", 0.0, 0.3333, 0.3614], ["H", 0.1667, 0.6667, 0.3382], ["H", 0.3333, 0.0, 0.3382], ["H", 0.1667, 0.1667, 0.3382], ["H", 0.3333, 0.5, 0.3382], ["H", 0.5, 0.8333, 0.3382], ["H", 0.5, 0.3333, 0.3382], ["H", 0.6667, 0.6667, 0.3382], ["H", 0.8333, 0.0, 0.3382], ["H", 0.6667, 0.1667, 0.3382], ["H", 0.8333, 0.5, 0.3382], ["H", 0.0, 0.8333, 0.3382], ["H", 0.0, 0.3333, 0.3382], ["Si", 0.9977, 0.4993, 0.9981], ["Si", 0.1665, 0.8349, 0.9995], ["Si", 0.9993, 0.0002, 0.9995], ["Si", 0.1642, 0.3345, 0.9986], ["Si", 0.3343, 0.668, 0.9998], ["Si", 0.3322, 0.1695, 0.999], ["Si", 0.5011, 0.5038, 0.9993], ["Si", 0.6719, 0.8378, 0.0025], ["Si", 0.499, 0.9993, 0.9989], ["Si", 0.6635, 0.3298, 0.9992], ["Si", 0.8331, 0.6664, 0.0004], ["Si", 0.8344, 0.1675, 0.9993], ["C", 0.1661, 0.6669, 0.0122], ["C", 0.3331, 0.0022, 0.0127], ["C", 0.1658, 0.1681, 0.0124], ["C", 0.3324, 0.5001, 0.0127], ["C", 0.5005, 0.8341, 0.0135], ["C", 0.4994, 0.3354, 0.0127], ["C", 0.6674, 0.6674, 0.0139], ["C", 0.8368, 0.0041, 0.0143], ["C", 0.6665, 0.1654, 0.0128], ["C", 0.8315, 0.4983, 0.0126], ["C", 0.9999, 0.834, 0.0134], ["C", 0.9996, 0.335, 0.0129], ["Si", 0.1663, 0.6663, 0.0539], ["Si", 0.3332, 0.0006, 0.054], ["Si", 0.1664, 0.1668, 0.0539], ["Si", 0.3329, 0.4997, 0.054], ["Si", 0.4997, 0.8336, 0.0544], ["Si", 0.4998, 0.3337, 0.054], ["Si", 0.6666, 0.6661, 0.0546], ["Si", 0.8344, 0.0013, 0.0547], ["Si", 0.6667, 0.1663, 0.054], ["Si", 0.833, 0.4992, 0.054], ["Si", 0.0, 0.8335, 0.0543], ["Si", 0.9999, 0.3337, 0.054], ["C", 0.1667, 0.5, 0.068], ["C", 0.3333, 0.8333, 0.068], ["C", 0.1667, 1.0, 0.068], ["C", 0.3333, 0.3333, 0.068], ["C", 0.5, 0.6667, 0.068], ["C", 0.5, 0.1667, 0.068], ["C", 0.6667, 0.5, 0.068], ["C", 0.8333, 0.8333, 0.068], ["C", 0.6667, 1.0, 0.068], ["C", 0.8333, 0.3333, 0.068], ["C", 0.0, 0.6667, 0.068], ["C", 0.0, 0.1667, 0.068], ["Si", 0.1667, 0.5, 0.1089], ["Si", 0.3333, 0.8333, 0.1089], ["Si", 0.1667, 1.0, 0.1089], ["Si", 0.3333, 0.3333, 0.1089], ["Si", 0.5, 0.6667, 0.1089], ["Si", 0.5, 0.1667, 0.1089], ["Si", 0.6667, 0.5, 0.1089], ["Si", 0.8333, 0.8333, 0.1089], ["Si", 0.6667, 1.0, 0.1089], ["Si", 0.8333, 0.3333, 0.1089], ["Si", 0.0, 0.6667, 0.1089], ["Si", 0.0, 0.1667, 0.1089], ["C", 0.1667, 0.6667, 0.1226], ["C", 0.3333, 0.0, 0.1226], ["C", 0.1667, 0.1667, 0.1226], ["C", 0.3333, 0.5, 0.1226], ["C", 0.5, 0.8333, 0.1226], ["C", 0.5, 0.3333, 0.1226], ["C", 0.6667, 0.6667, 0.1226], ["C", 0.8333, 0.0, 0.1226], ["C", 0.6667, 0.1667, 0.1226], ["C", 0.8333, 0.5, 0.1226], ["C", 0.0, 0.8333, 0.1226], ["C", 0.0, 0.3333, 0.1226], ["Si", 0.1667, 0.6667, 0.1634], ["Si", 0.3333, 0.0, 0.1634], ["Si", 0.1667, 0.1667, 0.1634], ["Si", 0.3333, 0.5, 0.1634], ["Si", 0.5, 0.8333, 0.1634], ["Si", 0.5, 0.3333, 0.1634], ["Si", 0.6667, 0.6667, 0.1634], ["Si", 0.8333, 0.0, 0.1634], ["Si", 0.6667, 0.1667, 0.1634], ["Si", 0.8333, 0.5, 0.1634], ["Si", 0.0, 0.8333, 0.1634], ["Si", 0.0, 0.3333, 0.1634], ["C", 1.0, 0.5, 0.1769], ["C", 0.1667, 0.8333, 0.1769], ["C", 0.0, 0.0, 0.1769], ["C", 0.1667, 0.3333, 0.1769], ["C", 0.3333, 0.6667, 0.1769], ["C", 0.3333, 0.1667, 0.1769], ["C", 0.5, 0.5, 0.1769], ["C", 0.6667, 0.8333, 0.1769], ["C", 0.5, 1.0, 0.1769], ["C", 0.6667, 0.3333, 0.1769], ["C", 0.8333, 0.6667, 0.1769], ["C", 0.8333, 0.1667, 0.1769], ["Si", 1.0, 0.5, 0.2179], ["Si", 0.1667, 0.8333, 0.2179], ["Si", 0.0, 0.0, 0.2179], ["Si", 0.1667, 0.3333, 0.2179], ["Si", 0.3333, 0.6667, 0.2179], ["Si", 0.3333, 0.1667, 0.2179], ["Si", 0.5, 0.5, 0.2179], ["Si", 0.6667, 0.8333, 0.2179], ["Si", 0.5, 1.0, 0.2179], ["Si", 0.6667, 0.3333, 0.2179], ["Si", 0.8333, 0.6667, 0.2179], ["Si", 0.8333, 0.1667, 0.2179], ["C", 0.1667, 0.6667, 0.2315], ["C", 0.3333, 0.0, 0.2315], ["C", 0.1667, 0.1667, 0.2315], ["C", 0.3333, 0.5, 0.2315], ["C", 0.5, 0.8333, 0.2315], ["C", 0.5, 0.3333, 0.2315], ["C", 0.6667, 0.6667, 0.2315], ["C", 0.8333, 0.0, 0.2315], ["C", 0.6667, 0.1667, 0.2315], ["C", 0.8333, 0.5, 0.2315], ["C", 0.0, 0.8333, 0.2315], ["C", 0.0, 0.3333, 0.2315], ["H", 0.1667, 0.6667, 0.2547], ["H", 0.3333, 0.0, 0.2547], ["H", 0.1667, 0.1667, 0.2547], ["H", 0.3333, 0.5, 0.2547], ["H", 0.5, 0.8333, 0.2547], ["H", 0.5, 0.3333, 0.2547], ["H", 0.6667, 0.6667, 0.2547], ["H", 0.8333, 0.0, 0.2547], ["H", 0.6667, 0.1667, 0.2547], ["H", 0.8333, 0.5, 0.2547], ["H", 0.0, 0.8333, 0.2547], ["H", 0.0, 0.3333, 0.2547], ["O", 0.9913, 0.4921, 0.9623], ["Sc", 0.9978, 0.3266, 0.6582], ["O", 0.1689, 0.495, 0.9072], ["O", 0.8739, 0.8617, 0.6859], ["O", 0.1669, 0.5, 0.6799], ["O", 0.295, 0.0738, 0.7774], ["O", 0.3471, 0.6758, 0.9637], ["Sc", 0.2124, 0.6686, 0.821], ["Nd", 0.536, 0.3877, 0.8609], ["O", 0.3025, 0.1351, 0.6287], ["Sc", 0.334, 0.5554, 0.8714], ["Sc", 0.4707, 0.9372, 0.7115], ["Nd", 0.6526, 0.8566, 0.8141], ["O", 0.9907, 0.9905, 0.9636], ["O", 0.623, 0.389, 0.8154], ["O", 0.8486, 0.8381, 0.9137], ["O", 0.4842, 0.1389, 0.703], ["O", 0.3418, 0.8516, 0.6754], ["O", 0.0467, 0.1587, 0.8102], ["O", 0.0057, 0.501, 0.6296], ["O", 0.9574, 0.1616, 0.9087], ["Nd", 0.051, 0.1544, 0.8617], ["O", 0.9273, 0.3084, 0.7462], ["Sc", 0.1805, 0.6767, 0.6566], ["O", 0.3361, 0.1801, 0.9628], ["O", 0.8278, 0.3355, 0.9068], ["O", 0.8392, 0.7719, 0.8117], ["Sc", 0.9896, 0.8243, 0.94], ["Nd", 0.671, 0.6584, 0.6656], ["O", 0.3273, 0.7499, 0.7332], ["Nd", 0.8388, 0.0645, 0.7251], ["O", 0.784, 0.9478, 0.8587], ["Sc", 0.8355, 0.0056, 0.6559], ["O", 0.8457, 0.1661, 0.9635], ["O", 0.7181, 0.1054, 0.8054], ["O", 0.5658, 0.3301, 0.7562], ["O", 0.4098, 0.8156, 0.8033], ["Nd", 0.7588, 0.4889, 0.9282], ["Sc", 0.9626, 0.8076, 0.7198], ["Nd", 0.5286, 0.1536, 0.797], ["Nd", 0.0778, 0.5507, 0.7251], ["O", 0.1587, 0.8152, 0.6276], ["O", 0.6692, 0.8369, 0.6293], ["O", 0.4916, 0.1195, 0.8525], ["O", 0.0226, 0.6856, 0.6826], ["O", 0.6879, 0.8474, 0.9672], ["O", 0.5258, 0.6668, 0.8507], ["O", 0.8785, 0.3757, 0.685], ["Sc", 0.3248, 0.4595, 0.662], ["O", 0.3436, 0.3098, 0.686], ["O", 0.1094, 0.9518, 0.8507], ["Nd", 0.0044, 0.5, 0.8737], ["O", 0.649, 0.3153, 0.9638], ["O", 0.523, 0.3156, 0.9108], ["O", 0.1593, 0.968, 0.7121], ["Nd", 0.3327, 0.3599, 0.9285], ["Sc", 0.83, 0.9967, 0.9364], ["Nd", 0.3356, 0.1883, 0.7295], ["Sc", 0.9922, 0.3357, 0.9363], ["O", 0.6308, 0.8985, 0.912], ["O", 0.8318, 0.6579, 0.6296], ["O", 0.1659, 0.3432, 0.63], ["O", 0.4904, 0.9965, 0.9636], ["Sc", 0.3001, 0.957, 0.8676], ["O", 0.8464, 0.1661, 0.6292], ["O", 0.0139, 0.6404, 0.8325], ["Sc", 0.4991, 0.8445, 0.6526], ["O", 0.4705, 0.656, 0.6758], ["O", 0.1597, 0.8342, 0.9639], ["O", 0.49, 0.4816, 0.631], ["O", 0.3324, 0.6708, 0.6283], ["O", 0.1774, 0.4909, 0.8408], ["Sc", 0.8494, 0.5074, 0.6577], ["O", 0.9244, 0.9286, 0.7504], ["O", 0.9103, 0.27, 0.8521], ["O", 0.837, 0.6672, 0.9646], ["Nd", 0.4974, 0.247, 0.6582], ["O", 0.7497, 0.6001, 0.8738], ["Sc", 0.6763, 0.7655, 0.8845], ["Nd", 0.7116, 0.1152, 0.8768], ["O", 0.967, 0.1589, 0.6828], ["O", 0.63, 0.0614, 0.7399], ["Nd", 0.6985, 0.5627, 0.779], ["O", 0.9837, 0.9918, 0.6288], ["Nd", 0.9587, 0.3035, 0.8001], ["Sc", 0.528, 0.7135, 0.9432], ["O", 0.6773, 0.4603, 0.6834], ["O", 0.8935, 0.6101, 0.7425], ["Nd", 0.7142, 0.3096, 0.7232], ["O", 0.6945, 0.3487, 0.6285], ["O", 0.2993, 0.3411, 0.8746], ["O", 0.3307, 0.9859, 0.9094], ["O", 0.0091, 0.6792, 0.9116], ["Nd", 0.1246, 0.9512, 0.6614], ["Sc", 0.3797, 0.69, 0.7688], ["Nd", 0.2381, 0.7425, 0.9265], ["O", 0.2743, 0.7534, 0.868], ["Nd", 0.0635, 0.9751, 0.792], ["O", 0.509, 0.0115, 0.6286], ["Sc", 0.9207, 0.746, 0.8481], ["Sc", 0.4699, 0.1407, 0.9396], ["O", 0.4843, 0.5962, 0.907], ["O", 0.1595, 0.3371, 0.9628], ["O", 0.6528, 0.9589, 0.685], ["O", 0.1721, 0.5577, 0.7812], ["O", 0.5045, 0.5215, 0.9633], ["O", 0.5594, 0.6733, 0.7763]]}, "definitions": "The barrier for holes is the channel's valence edge less the insulator's, and that for electrons is the insulator's conduction edge less the channel's. By our own rule, the glass's valence edge passes over one filled level for every 20 anions, which in oxides usually puts it 0.2 to 0.7 eV under the highest, and with nitrogen can put it further. Its conduction edge passes over up to as many empty levels that are spread over fewer than ten atoms.", "run_times": ["r²SCAN and HSE06 on the channel's crystal in our DFT code (8 atoms): 8 s on 16 vCPUs (Intel Xeon).", "melt, quench and vibrations of the glass with PET-MAD, 6 runs (100 atoms): 2,525 to 7,124 s each on 4 vCPUs (AMD EPYC).", "r²SCAN relaxation of the glass in our DFT code, 6 runs (100 atoms): 123 to 867 s each on 16 vCPUs (AMD EPYC, Intel Xeon).", "levels of the glass in our DFT code, once with HSE06 and twice with dielectric-dependent PBE0, 6 runs (100 atoms): 252 to 1,923 s each on 16 vCPUs (AMD EPYC).", "melt and quench of the insulator on the channel with PET-MAD, 10 runs (275 atoms): 796 to 2,896 s each on 16 vCPUs (AMD EPYC, Intel Xeon).", "r²SCAN relaxation of the stack in our DFT code, 10 runs (371 atoms): 306 to 599 s each on 16 vCPUs (Intel Xeon)."]}